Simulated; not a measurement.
{"formula": "CaNbSbO6", "space_group": "P-31c", "property": "phonon spectrum", "method": {"name": "harmonic phonons by finite displacements in r²SCAN", "program": "The DFT code for the forces and phonopy 4.13 for the interpolation, with our own scripts for the force constants and sums", "known_error": "In our tests of r²SCAN on insulators without moments, the highest optical frequency at Γ, without any longitudinal shift, was typically 1.3% from the measured one (91 crystals) and the entropy at 298 K 1.2% (62), with nine in ten within about 6 and 4%, but one soft polar mode was 30% too low."}, "notes": ["The force constants are from frozen waves at 4 distinct wavevectors, on a superlattice that is at least 10 Å across.", "The LO–TO splitting is from Born charges and ε∞ found by perturbation theory with r²SCAN.", "The optical frequencies at Γ are without the shift of the longitudinal modes.", "The sums over the modes are given whether or not the crystal survives to each temperature, and leave out anharmonicity and thermal expansion.", "An instability between the calculated wavevectors could be missed, as could a weak one to a uniform strain.", "The Debye temperature is that of a Debye spectrum with the same mean frequency, and can lie far from the usual one, which rests on the sound waves.", "The dispersion's lines are in the reciprocal axes of the conventional cell, and run from Γ up to the wave that doubles the primitive cell. A point with * is interpolated, which is least sure for the lowest branches, and can make a real mode imaginary. At ζ = 0 the longitudinal modes have their shift for that direction.", "The values leave out spin–orbit coupling.", "The remaining notes are on the crystal's structure and ground state.", "In a wide-gap oxide of Ti, V, Nb, Ta, Mo or W, the gap in r²SCAN is typically 0 to 15% below the measured edge of absorption, by our tests."], "structure": {"cell": {"a": 5.291, "c": 9.946}, "sites": [["Ca", "2b", 0, 0, 0], ["Nb", "2c", "1/3", "2/3", 0.25], ["Sb", "2d", "2/3", "1/3", 0.25], ["O", "12i", 0.0016, 0.3717, 0.6413]], "relaxed_in": "r²SCAN", "starting_structure": "a calculated one from the Alexandria database"}, "values": {"has_imaginary_modes": false, "highest_frequency_cm-1": 728, "optical_frequencies_at_gamma_cm-1": [72, 72, 85, 89, 106, 165, 165, 184, 188, 188, 192, 192, 223, 223, 258, 260, 268, 282, 282, 288, 288, 301, 314, 314, 318, 318, 326, 447, 447, 458, 458, 510, 510, 514, 514, 519, 519, 527, 527, 535, 540, 558, 629, 629, 633, 633, 648, 651, 683, 710, 714], "highest_longitudinal_frequency_at_gamma_cm-1": 725, "frequencies_at_zone_boundary_cm-1": {"M": [46, 69, 76, 94, 104, 113, 141, 159, 168, 176, 178, 186, 189, 192, 205, 212, 227, 227, 230, 258, 265, 267, 271, 289, 291, 295, 319, 322, 364, 385, 443, 445, 492, 493, 494, 495, 522, 522, 533, 550, 559, 562, 573, 583, 594, 608, 627, 634, 651, 655, 680, 680, 723, 724], "A": [48, 48, 48, 48, 73, 73, 95, 95, 178, 178, 178, 178, 207, 207, 207, 207, 238, 238, 274, 274, 286, 286, 286, 286, 316, 316, 316, 316, 317, 317, 453, 453, 453, 453, 510, 510, 510, 510, 525, 525, 525, 525, 544, 544, 631, 631, 631, 631, 650, 650, 685, 685, 712, 712], "L": [72, 72, 79, 79, 102, 102, 160, 160, 167, 167, 183, 183, 190, 190, 202, 202, 229, 229, 247, 247, 265, 265, 282, 282, 291, 291, 321, 321, 375, 375, 444, 444, 492, 492, 495, 495, 525, 525, 547, 547, 554, 554, 567, 567, 611, 611, 629, 629, 655, 655, 680, 680, 722, 722]}, "dispersion_cm-1": {"(ζ, 0, 0)": {"ζ = 0": [0, 0, 0, 72, 72, 85, 89, 106, 165, 167, 184, 188, 192, 192, 198, 223, 223, 258, 260, 268, 282, 288, 288, 301, 309, 314, 318, 318, 326, 351, 447, 458, 458, 497, 510, 514, 514, 514, 519, 527, 527, 535, 540, 558, 627, 629, 633, 633, 648, 651, 683, 710, 714, 725], "ζ = 1/4*": [42, 53, 65, 82, 96, 104, 115, 126, 168, 172, 175, 176, 183, 191, 204, 213, 222, 232, 252, 265, 274, 288, 291, 294, 295, 308, 315, 321, 358, 371, 440, 448, 483, 495, 502, 506, 516, 519, 530, 531, 543, 556, 556, 562, 618, 620, 630, 633, 649, 657, 666, 702, 716, 728], "ζ = 1/2": [46, 69, 76, 94, 104, 113, 141, 159, 168, 176, 178, 186, 189, 192, 205, 212, 227, 227, 230, 258, 265, 267, 271, 289, 291, 295, 319, 322, 364, 385, 443, 445, 492, 493, 494, 495, 522, 522, 533, 550, 559, 562, 573, 583, 594, 608, 627, 634, 651, 655, 680, 680, 723, 724]}, "(ζ, ζ, 0)": {"ζ = 0": [0, 0, 0, 72, 72, 85, 89, 106, 165, 167, 184, 188, 192, 192, 198, 223, 223, 258, 260, 268, 282, 288, 288, 301, 309, 314, 318, 318, 326, 351, 447, 458, 458, 497, 510, 514, 514, 514, 519, 527, 527, 535, 540, 558, 627, 629, 633, 633, 648, 651, 683, 710, 714, 725], "ζ = 1/3*": [78, 78, 102, 102, 112, 112, 140, 140, 163, 163, 183, 194, 195, 204, 204, 206, 218, 218, 240, 240, 264, 264, 288, 288, 299, 299, 307, 314, 368, 385, 454, 456, 473, 473, 501, 502, 524, 524, 544, 551, 551, 566, 570, 570, 603, 603, 628, 628, 655, 663, 679, 679, 722, 722], "ζ = 1/2": [46, 69, 76, 94, 104, 113, 141, 159, 168, 176, 178, 186, 189, 192, 205, 212, 227, 227, 230, 258, 265, 267, 271, 289, 291, 295, 319, 322, 364, 385, 443, 445, 492, 493, 494, 495, 522, 522, 533, 550, 559, 562, 573, 583, 594, 608, 627, 634, 651, 655, 680, 680, 723, 724]}, "(0, 0, ζ)": {"ζ = 0": [0, 0, 0, 72, 72, 89, 101, 106, 165, 165, 188, 188, 192, 192, 222, 223, 223, 258, 268, 281, 282, 282, 288, 288, 301, 314, 314, 318, 318, 326, 447, 447, 458, 458, 510, 510, 514, 514, 519, 519, 527, 527, 540, 548, 629, 629, 633, 633, 648, 651, 683, 687, 710, 714], "ζ = 1/4*": [25, 25, 39, 65, 65, 91, 97, 100, 169, 169, 185, 185, 196, 196, 218, 218, 226, 252, 268, 279, 283, 283, 288, 288, 307, 315, 315, 317, 317, 323, 449, 449, 457, 457, 510, 510, 513, 513, 521, 521, 526, 526, 541, 547, 630, 630, 632, 632, 649, 651, 683, 686, 711, 713], "ζ = 1/2": [48, 48, 48, 48, 73, 73, 95, 95, 178, 178, 178, 178, 207, 207, 207, 207, 238, 238, 274, 274, 286, 286, 286, 286, 316, 316, 316, 316, 317, 317, 453, 453, 453, 453, 510, 510, 510, 510, 525, 525, 525, 525, 544, 544, 631, 631, 631, 631, 650, 650, 685, 685, 712, 712]}}, "density_of_states": {"bin_width_cm-1": 40, "percent_of_modes": [0, 5, 7, 3, 10, 8, 7, 11, 1, 3, 0, 4, 8, 9, 4, 7, 5, 4, 2]}, "mean_frequency_cm-1": 372, "mean_frequency_by_element_cm-1": {"Ca": 190, "Nb": 234, "Sb": 229, "O": 450}, "debye_temperature_of_the_mean_frequency_K": 714, "widest_gap_cm-1": 52, "branch_groups": [{"branches": 30, "range_cm-1": [0, 387], "kinetic_energy_percent": {"O": 46, "Ca": 20, "Nb": 17, "Sb": 17}}, {"branches": 24, "range_cm-1": [439, 728], "kinetic_energy_percent": {"O": 93}}], "zero_point_energy_meV_per_atom": 69.3, "vibrational_free_energy_meV_per_atom": {"50 K": 69, "100 K": 68, "200 K": 59, "298 K": 43, "600 K": -41, "1000 K": -208}, "vibrational_entropy_J_per_K_mol_atoms": {"50 K": 1.4, "100 K": 4.7, "200 K": 12.2, "298 K": 18.9, "600 K": 33.6, "1000 K": 45.7}, "isochoric_heat_capacity_J_per_K_mol_atoms": {"50 K": 2.8, "100 K": 7.4, "200 K": 14.5, "298 K": 18.7, "600 K": 23.0, "1000 K": 24.2}, "isochoric_specific_heat_at_298_K_J_per_g_K": 0.479, "mean_on_site_force_constant_N_per_m": {"Ca": 96, "Nb": 452, "Sb": 594, "O": 221}, "rms_displacement_along_one_axis_at_298_K_Å": {"Ca": 0.091, "Nb": 0.083, "Sb": 0.072, "O": 0.089}, "rms_displacement_along_one_axis_at_0_K_Å": {"Ca": 0.05, "Nb": 0.037, "Sb": 0.032, "O": 0.056}, "rms_displacement_by_axis_at_298_K_Å": {"Ca": {"c": 0.081, "perpendicular to c": 0.096}, "Nb": {"c": 0.107, "perpendicular to c": 0.068}, "Sb": {"c": 0.081, "perpendicular to c": 0.066}, "O": {"c": 0.091, "perpendicular to c": 0.087}}}, "ground_state": {"method": "r²SCAN", "program": "dft", "energy_above_hull_meV_per_atom": 68, "magnetic_order": "none"}, "notes_on_the_results": {"notes": ["The zone's boundary is listed only where a wave doubles the cell. The softest mode there has 55% of its kinetic energy on Nb, 26% on Ca and 13% on O."]}, "run_times": {"this_property": ["r²SCAN single point (18 atoms, 96 k-points): 23 s on 4 vCPUs (Intel Xeon).", "r²SCAN single point, 47 runs: from 8 s (18 atoms, 96 k-points) to 47 s (36 atoms, 48 k-points) on 16 vCPUs, summing to 15 min.", "r²SCAN DFPT permittivity and Born charges with their ground state (18 atoms, 48 k-points, further k-points of its own for the field's response): 10 s on 16 vCPUs (AMD EPYC).", "phonopy, phonon spectrum and thermal properties from given force constants (18 atoms): 5 s on 4 vCPUs (AMD EPYC).", "phonopy, phonon density of states from given force constants (18 atoms): 3 s on 4 vCPUs (AMD EPYC).", "phonopy, phonon dispersion from given force constants (18 atoms): 1 s on 4 vCPUs (AMD EPYC).", "Together these used 4.0 vCPU-hours."]}}